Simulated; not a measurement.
{"formula": "NaY(CO3)F2", "space_group": "Pnma", "property": "effective masses", "method": {"name": "r²SCAN without spin–orbit coupling or phonons, as the bare bands' conductivity masses, averaged over each edge's carriers at 300 K", "program": "The DFT code and BoltzTraP2 26.3.1", "known_error": "We have no test on bands as narrow as its holes', whose masses depend strongly on the functional, and whose real carriers often hop as small polarons, while in our tests the electrons' masses of 12 semiconductors were 8% off HSE06's."}, "notes": ["A carrier's mass is the harmonic mean over directions.", "The distance to the next band is the least at one k-point, among the states within 0.1 eV of the edge.", "Values are capped at 50 mₑ. A heavier mass is only rough, and the interpolation's noise can make it far too light.", "Coordinates of k are in the reciprocal axes of the conventional cell.", "The remaining notes are on the crystal's structure and ground state.", "The gap in r²SCAN is typically 20 to 30% too narrow, by our tests."], "values": {"electron_mass_mₑ": 2.6, "electron_masses_by_direction_mₑ": {"along a": 1.1, "along b": 4.8, "along c": 20}, "electron_density_of_states_mass_mₑ": 7.0, "effective_density_of_conduction_states_at_300_K_per_cm3": 4.6e+20, "conduction_bottom_at": "near k = (0.43, 0, 0)", "distance_to_the_next_conduction_band_eV": 0.0, "hole_mass_mₑ": 4.9, "hole_masses_by_direction_mₑ": {"along a": 1.6, "along c": "over 50", "along b": "over 50"}, "hole_density_of_states_mass_mₑ": 16, "effective_density_of_valence_states_at_300_K_per_cm3": 1.6e+21, "valence_top_at": "Γ", "distance_to_the_next_valence_band_eV": 0.0}, "structure": {"cell": {"a": 6.309, "b": 6.955, "c": 9.157}, "sites": [["Na", "4c", 0.1699, 0.25, 0.2178], ["Y", "4c", 0.0113, 0.25, 0.5773], ["C", "4c", 0.4579, 0.25, 0.5585], ["O", "4c", 0.1571, 0.25, 0.9567], ["O", "4c", 0.3346, 0.25, 0.447], ["O", "4c", 0.3672, 0.25, 0.6858], ["F", "8d", 0.0437, 0.5605, 0.6307]], "relaxed_in": "r²SCAN", "starting_structure": "a measured one from the Crystallography Open Database"}, "ground_state": {"method": "r²SCAN", "program": "dft", "energy_above_hull_meV_per_atom": 0, "magnetic_order": "none"}, "notes_on_the_results": {"notes": ["The conduction band comes within 0.02 eV of its bottom at a point near k = (0.44, 0, 0.3) too.", "Holes, whose edge lies at Γ: 1.63 mₑ along a, 550 along c and 1600 along b, with a harmonic mean of 4.86. Their density-of-states mass, with all bands and valleys, is 15.7 mₑ. Two bands meet at the edge."]}, "run_times": {"this_property": ["r²SCAN single point with band energies, 6 runs (32 atoms, 24 k-points): from 12 s (bands at 36 k-points) to 72 s (bands at 173 k-points) on 16 vCPUs, summing to 3.5 min.", "r²SCAN single point with band energies (32 atoms, 24 k-points, bands at 2 k-points): 14 s on 4 vCPUs (AMD EPYC).", "BoltzTraP2, band interpolation and Boltzmann transport (32 atoms, 8 bands, 633 irreducible k-points): 15 s on 4 vCPUs (Intel Xeon).", "Together these used 58 vCPU-minutes."]}}